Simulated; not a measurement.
{"formula": "Ta3Nb4V", "space_group": "P4/mmm", "property": "orbital make-up of the electronic states", "method": {"name": "r²SCAN, with Löwdin's projections of the states", "program": "our DFT code", "known_error": "In our tests on 61 crystals, our DFT code and VASP agreed within 0.05 eV on a centre and 1 point on a share nine times in ten, but another choice of orbitals often changes a share by 10 to 60% of itself, and typically moves a centre by 0.1 eV, or by 0.3 for an early metal's d and 0.7 for a metal's p."}, "notes": ["Our DFT code projects the states on free atoms' orbitals, made orthogonal by Löwdin's method, and our own script averages over energy, so counts and shares are approximate.", "A shell's centre is the mean energy of the middle 80% of its filled states, over all its element's atoms, and its marks are the means around their 10% and 90% points. Its count includes its share of the bonds, so a formally empty shell has one too.", "Energies are from the Fermi level, and states are counted down to −17 eV. A shell may have gaps between its marks, so its centre is a mean and needn't be a level. Weight in a distant band can pull a mark far out, and the centre too.", "Densities of states are of both spins, and are converged to about 5%, except beside narrow peaks and in dips. Those at the Fermi level are averaged over about 0.1 eV, so beside a steep edge they take in its tail.", "The rest of the states lies in shells that aren't named, such as most elements' outer s, or in no orbital, as between the atoms. Most metals' empty p shells aren't projected on, so their neighbours' counts and shares take in part of that weight.", "These states are calculated without spin–orbit coupling, which would split Ta 5d.", "The remaining notes are on the crystal's structure and ground state.", "r²SCAN can give a metal moments that are too large, or that the real one lacks, and can choose the wrong order."], "structure": {"cell": {"a": 3.286, "c": 13.056}, "sites": [["Ta", "1a", 0, 0, 0], ["Ta", "2g", 0, 0, 0.2545], ["Nb", "2h", 0.5, 0.5, 0.1282], ["Nb", "2h", 0.5, 0.5, 0.3821], ["V", "1b", 0, 0, 0.5]], "relaxed_in": "r²SCAN", "starting_structure": "a calculated one from the Alexandria database"}, "values": {"filled_shells": {"Ta 5d": {"electrons_per_atom": 4.0, "centre_eV": -1.67, "lower_mark_eV": -3.5, "upper_mark_eV": -0.3}, "Nb 4d": {"electrons_per_atom": 4.3, "centre_eV": -1.77, "lower_mark_eV": -3.6, "upper_mark_eV": -0.3}, "V 3d": {"electrons_per_atom": 3.8, "centre_eV": -1.54, "lower_mark_eV": -3.0, "upper_mark_eV": -0.4}}, "states_at_the_fermi_level_per_eV_per_atom": 1.29, "mean_states_per_eV_per_atom_in_ranges_from_the_fermi_level": {"−1.5 to 0 eV": 1.45, "−0.3 to 0 eV": 1.47, "0 to 0.3 eV": 1.14, "0 to 1.5 eV": 0.67}, "shares_at_the_fermi_level_percent": {"Nb 4d": 43, "Ta 5d": 30, "V 3d": 12, "the rest": 15}, "states_at_the_fermi_level_per_eV_per_atom_of_its_element": {"Ta 5d": 1.04, "Nb 4d": 1.11, "V 3d": 1.2}}, "ground_state": {"method": "r²SCAN", "program": "our DFT code", "energy_above_hull_meV_per_atom": 44, "magnetic_order": "antiferromagnetic"}, "notes_on_the_results": {"notes": ["Within 1.5 eV of the Fermi level the density of states, per eV and atom and averaged over about 0.1 eV, is highest (1.89) at −1.45 eV. It stays above half of that from −1.88 to +0.33 eV, which reaches beyond those 1.5 eV. Within 1.5 eV of the Fermi level it is lowest (0.33) at +1.15 eV."]}, "run_times": {"this_property": ["Our DFT code, r²SCAN single point with density of states (16 atoms, 192 k-points, 980-point k-mesh for the density of states, spin-polarised): 44 s on 16 vCPUs (AMD EPYC)."]}}